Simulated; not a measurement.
{"step": "TaI2* → TaI* + I*", "face": "ε-TaN(10-11)", "about": "Part of a network of reactions for the thermal atomic layer deposition of TaN on itself. The slab was cut from the crystal at rev-vdW-DF2's lattice (a = 5.210, c = 2.913 Å), and is 9.2 Å thick, with its lowest 58% of atoms held and N outermost. In rev-vdW-DF2 it had the lowest surface energy of 12 endings with the film's own formula, of 4 low-index faces that aren't polar, each in its smallest cell. In rev-vdW-DF2's tests of this slab with Cl, CO and an adatom, a finer k-mesh than the energies' moved an energy of adsorption by up to 0.02 eV (0.7%), a wider cell (where the site was the same) by 0.006 eV (0.3%), and more held layers by 0.03 eV (1.1%), where the percentages are of those energies' mean size. Vibrations are taken on a rigid slab, so by the reduced mass the stretch of a bond to one of its N, other than H's, can be a quarter or more too low. The film is taken to be this form of the crystal, though it may grow in another, or be amorphous.", "method": "Plane-wave PAW DFT in our DFT code. rev-vdW-DF2 made the structures and vibrations, from starts that learned potentials proposed, and r²SCAN+rVV10, optB88-vdW and RPBE are single points on those structures. optB88-vdW is close kin to rev-vdW-DF2, so their agreement shows little, and RPBE has no dispersion, so it binds large fragments too weakly. A star marks what is adsorbed. Each fragment is alone in its cell on a clean face, where a film that grows is crowded and rough. Energies are electronic, with no zero-point energy unless they say so. The slab is Ta48N48, with its lowest 56 atoms held, in a cell of 1.12 nm² by 25 Å, with a dipole correction. Its k-mesh is 2×2 shifted for structures and 3×3 shifted for energies, which are extrapolated from a Gaussian smearing of 0.2 eV. Each energy had a search for lower electronic states. rev-vdW-DF2's also tested for a magnet, and the other methods have spin only where it found one. Wavenumbers are with the slab held still, so by the reduced mass the stretch of a bond to one of its atoms is too low, by up to about half where that atom is much the lighter. Reactants and products are each at their lowest found, and apart, from runs that aren't among those timed here. Atoms count as bonded within 1.22 times the sum of their covalent radii plus 0.1 Å, and hollows of different stacking aren't told apart.", "search": "The learned potential PET-MAD began 18 scans and 40 guesses with the bonds half made, and refined the lowest, which it also tried at 24 other places. Another learned potential climbed from 32 copies of the lowest tops. DFT tried 4 of the lowest paths, and a lower one may exist. Moves between sites and conformers are taken to be faster than the step. One calculator jumped between all these structures, which is the likely cause of any warning on its trajectory's energy.", "known_errors": ["Against 15 barriers of small molecules on Ru, Rh, Ir and NiAl, derived from measurements (three are those of functionals that match molecular beams, one of them RPBE), the mean absolute error was 0.41 eV (46% of the mean size) in rev-vdW-DF2, 0.50 (55%) in r²SCAN+rVV10, 0.35 (39%) in optB88-vdW and 0.16 (18%) in RPBE. On average rev-vdW-DF2 put the 7 from the gas 0.56 eV (77%) too low, the 5 splittings on the surface 0.29 eV (31%) too low and the 3 recombinations 0.28 eV (22%) too high. In rev-vdW-DF2, 29 differences between them of over 0.2 eV (0.87 on average) were 58% off, and 86% had the right sign. So rev-vdW-DF2 missed our pass mark (0.2 eV and 25%, with differences under 50% off and 85% right in sign). RPBE met it. Trends between faces are barely tested. No measured case had a halogen, a precursor or a large ligand, or was on Mo or a silicide.", "In all 26 whole reactions that were checked against tabulated enthalpies (of metal halides, carbonyls and RuO₄), all four methods put the way from the gaseous precursor to the film too far uphill, by a mean 1.6 to 1.9 eV a molecule (47% to 57% of the mean size). Their spread doesn't show this error, and how it's shared among the steps is unknown.", "A random 162 steps were searched again on PET-MAD alone, about three times as hard and from another seed. In rev-vdW-DF2 its top was over 0.1 eV lower (about 14% of a typical barrier) in 24, and that much higher in 11. Only 10 of the lower ones were converged saddles that lead to the products, and those were at most 0.5 eV lower.", "As a test of the program alone, VASP made r²SCAN+rVV10 single points on the same structures for 1099 steps of smaller fragments without spin. Its barriers differed from our DFT code's by a mean 0.004 eV (0.6% of their mean size), and by at most 0.03."], "outcome": "The top is a saddle that was converged on DFT's forces, with a negative curvature along its mode. DFT relaxations from its two sides gave the structures before and after it. Those could stop at 0.05 eV/Å, so either may be a shelf and no true minimum.", "top_above_the_reactants_eV": {"rev-vdW-DF2": 0.12, "r²SCAN+rVV10": 0.11, "optB88-vdW": 0.05, "RPBE": -0.03, "range": "0.15 eV, of values near zero (0.07 eV without RPBE)"}, "reaction_energy_eV": {"rev-vdW-DF2": -0.14, "r²SCAN+rVV10": -0.23, "optB88-vdW": -0.22, "RPBE": -0.47, "range": "0.33 eV, 125% of their mean size (0.09 eV without RPBE)", "signs": "agree"}, "rates": {"about": "By transition-state theory, at kT/h over the highest in free energy of the top and the two sides, with no tunnelling, diffusion or count of equivalent paths. Where two fragments meet, a constant is per site, and is to be multiplied by both coverages. The adsorbate's atoms vibrate harmonically on a rigid slab, with imaginary modes and those under 50 cm⁻¹ raised to that, which understates the entropy of what is loosely bound.", "°C": [200, 300, 400], "forward": {"rev-vdW-DF2_zero_point_change_to_the_top_eV": -0.01, "rev-vdW-DF2_prefactor_over_the_top_at_300_°C_per_s": "3.1e+12", "log10_rate_constant_per_s": {"rev-vdW-DF2": [11.3, 11.5, 11.7], "r²SCAN+rVV10": [11.4, 11.6, 11.8], "optB88-vdW": [12.0, 12.1, 12.2], "RPBE": [12.8, 12.8, 12.7], "range": [1.5, 1.3, 1.0], "range_without_RPBE": [0.7, 0.6, 0.5]}}, "backward": {"rev-vdW-DF2_zero_point_change_to_the_top_eV": -0.01, "rev-vdW-DF2_prefactor_over_the_top_at_300_°C_per_s": "2.3e+12", "log10_rate_constant_per_s": {"rev-vdW-DF2": [9.7, 10.2, 10.5], "r²SCAN+rVV10": [8.9, 9.5, 9.9], "optB88-vdW": [9.5, 10.0, 10.3], "RPBE": [7.7, 8.5, 9.1], "range": [2.0, 1.7, 1.4], "range_without_RPBE": [0.8, 0.7, 0.6]}}}, "in_rev-vdW-DF2": {"apart": {"TaI2*": "Ta to 2 N and 4 Ta; I to 1 Ta; I to 2 Ta", "TaI*": "Ta to 2 N and 4 Ta", "I*": "I to 2 Ta"}, "along_the_path": {"before": {"eV_against_the_top_on_the_structures_mesh": -0.06, "parting_Ta1–I3_Å": 2.91, "bonded": "Ta to 2 N and 4 Ta; I to 1 Ta (×2)"}, "top": {"eV_against_the_top_on_the_structures_mesh": 0.0, "parting_Ta1–I3_Å": 3.39, "bonded": "Ta to 2 N and 4 Ta; I to 1 Ta (×2)"}, "after": {"eV_against_the_top_on_the_structures_mesh": -0.09, "parting_Ta1–I3_Å": 4.13, "bonded": "Ta to 2 N and 4 Ta; I to 1 Ta; I to 2 Ta"}}, "at_the_top": {"bonds_to_the_slab_Å": {"Ta1–N(s)": [1.98, 2.02], "Ta1–Ta(s)": [2.75, 2.98, 3.14, 3.23], "I2–Ta(s)": [3.03], "I3–Ta(s)": [2.89]}, "own_bonds_Å": {"Ta1–I2": 2.74, "Ta1–I3": 3.39}, "bader_charge_e": 0.26, "bader_charges_e": {"Ta1": 1.28, "I2": -0.48, "I3": -0.54}, "work_function_eV": {"clean": 4.28, "with_it": 4.31}, "d_band_centre_of_the_bonded_atoms_when_clean_eV": 0.92, "largest_move_of_a_slab_atom_Å": 0.26, "wavenumbers_cm-1": "34i 23 40 54 62 109 130 155 203", "structure_Å": "Ta1 0.00 0.00 0.94; I2 2.22 -0.10 2.54; I3 -3.03 1.12 1.95; Ta(s) -1.51 0.06 -1.36; Ta(s) 0.43 2.64 -0.88; Ta(s) 0.42 -2.54 -0.85; N(s) 0.55 0.59 -0.91; Ta(s) 2.62 -0.03 -0.46; N(s) -1.14 -1.43 0.19; Ta(s) -2.66 2.62 -0.49"}}, "run_times": ["a search for a fragment's poses with the learned potential PET-MAD (99 atoms): 366 s on 16 vCPUs (AMD EPYC).", "a search for a step's saddles with the learned potential PET-MAD, 2 runs (99 atoms): 552 to 557 s each on 16 vCPUs (AMD EPYC).", "rev-vdW-DF2 search for a saddle and its ends in our DFT code, with the learned potential PET-MAD choosing the steps, 2 runs (99 atoms): 666 to 1,786 s each on 16 vCPUs (AMD EPYC).", "rev-vdW-DF2 relaxation of a slab in our DFT code (96 atoms): 72 s on 16 vCPUs (AMD EPYC).", "rev-vdW-DF2 single point on a slab in our DFT code, with a search for lower electronic states, 3 runs (96 to 99 atoms): 51 to 1,028 s each on 16 vCPUs (AMD EPYC, Intel Xeon).", "r²SCAN+rVV10 single point on a slab in our DFT code, with a search for lower electronic states, 2 runs (96 to 99 atoms): 333 to 514 s each on 16 vCPUs (AMD EPYC, Intel Xeon).", "optB88-vdW single point on a slab in our DFT code, with a search for lower electronic states, 2 runs (96 to 99 atoms): 78 to 273 s each on 16 vCPUs (AMD EPYC, Intel Xeon).", "RPBE single point on a slab in our DFT code, with a search for lower electronic states, 2 runs (96 to 99 atoms): 105 to 153 s each on 16 vCPUs (AMD EPYC, Intel Xeon).", "searches for saddles and their ends with a learned potential, and not DFT (99 atoms): 19 s on one shared H100.", "rev-vdW-DF2 force constants of an adsorbate by finite differences in our DFT code (99 atoms): 475 s on 16 vCPUs (AMD EPYC)."]}